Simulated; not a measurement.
{"formula": "YZnAlGe2", "space_group": "P3m1", "property": "optical response and colour of a metal", "method": {"name": "r²SCAN", "program": "dft", "known_error": "In our tests on 21 metals, its reflectance near 633 nm missed the measured one by 4 percentage points in the median, but by 19 to 28 in copper, TiN and AuAl₂, and in an earlier test by 38 in VN."}, "notes": ["The spectrum is that of independent particles, without local fields or spin–orbit coupling. The free electrons' damping isn't calculated, but taken as 0.1 eV. The transitions between bands are smeared by 0.1 eV, and their lifetimes, which would smooth peaks and dips, are left out.", "A reflectance is a flat surface's at normal incidence, and the colour is that of its mirror reflection in daylight. They and ε are means over polarisations. The film is free-standing and has that mean ε, and the sunlight is AM1.5G. The sphere is far smaller than the wavelength, and a value for a range is a mean over photon energy. The dip is the lowest clear local minimum from 390 to 750 nm, and its place is only rough.", "The lowest plasmon is taken as the first energy at which ε₁ rises through zero with an ε₂ under 2, or under 5 if that zero is sharp. The strongest peak of energy loss can lie far higher."], "structure": {"cell": {"a": 4.16, "c": 6.822}, "sites": [["Y", "1a", 0, 0, 0], ["Zn", "1b", "1/3", "2/3", 0.3469], ["Al", "1c", "2/3", "1/3", 0.6173], ["Ge", "1b", "1/3", "2/3", 0.7403], ["Ge", "1c", "2/3", "1/3", 0.2455]], "relaxed_in": "r²SCAN", "starting_structure": "a calculated one, made by putting other elements into a structure from the Materials Project or the Crystallography Open Database and relaxing it with the learned potential PET-OMat"}, "values": {"unscreened_plasma_energy_of_free_electrons_eV": 2.53, "least_unscreened_plasma_energy_over_polarisations_eV": 2.05, "polarisation_of_plasmon_and_onset": "across c", "lowest_plasmon_eV": 0.59, "interband_onset_eV": null, "width_of_clear_window_above_plasmon_eV": 0.13, "reflectance_percent": {"450 nm": 52, "550 nm": 43, "633 nm": 45, "650 nm": 46}, "permittivity_at_633_nm": {"ε1": 9.9, "ε2": 16}, "dip_in_reflectance": {"wavelength_nm": 570, "reflectance_percent": 43}, "interband_ε2": {"0.5 eV": 1.6, "0.75 eV": 1.7, "1 eV": 16, "1.25 eV": 20, "1.5 eV": 20, "2 eV": 16, "3 eV": 23, "5 eV": 12}, "colour_CIELAB": {"L*": 72, "a*": 3, "b*": -8, "C*": 9}, "sunlight_absorbed_by_an_opaque_piece_percent": 52, "daylight_through_a_10_nm_film_percent": 27, "width_of_hyperbolic_range_eV": 0.07, "absorption_of_a_small_sphere_in_water_um2_per_um3": {"400 to 700 nm": 8.6, "700 to 1350 nm": 3.4}, "mean_interband_ε2_from_800_to_2500_nm": 12}, "ground_state": {"method": "r²SCAN", "program": "dft", "energy_above_hull_meV_per_atom": 0, "magnetic_order": "none"}, "notes_on_the_results": {"notes": ["The free electrons' plasma energy is 2.53 eV (2.7 across c and 2.1 along c). The plasmon is given for light polarised across c, where the crystal conducts best. With the transitions between bands, the lowest plasmon lies at 0.59 eV, where that polarisation's ε₁ rises through zero and ε₂, with the free electrons' part, is 4.5. With such a loss a zero counts only if its width is under a fifth of its energy, and this one's width is 0.09 eV, which depends on the assumed damping. By axis, the lowest plasmons are: 0.59 eV across c and none under 8 eV (a zero at 0.41 eV is too damped) along c.", "Up to 8 eV, the mean ε₂ of the transitions between bands has local peaks of 20 at 1.3 eV and 24 at 2.8 eV. For light polarised across c, the ε₂ of the transitions between bands is already over 1 at 0.3 eV, the lowest energy that is looked at, so no onset is given. It stays under 1 from the plasmon up to 0.71 eV, which is a clear window of 0.13 eV.", "At 633 nm, depending on the polarisation, it reflects 44% across c and 46% along c, a contrast of 2 points.", "Between 0.5 and 5 eV, a small sphere of it in water absorbs with its most prominent peak at 0.56 eV, where its cross-section for each volume is 7.8 μm² per μm³ and ε is −2.8 + 5.2i for the polarisation that absorbs most. By 5 eV that cross-section has risen further, to 40. The sphere's plasmon needs ε₁ near −3.5 and a small ε₂.", "From 0.46 eV to 0.53 eV the crystal is hyperbolic: ε₁ is negative for one polarisation and positive for another, and in both larger in size than ε₂. The loss matters least at 0.48 eV, where ε is −13 + 8.3i across c and 8.3 + 5.4i along c. Its lower end is set by the positive ε₁, and just beyond it ε is 5.1 + 6.5i along c. Its upper end is set by the negative ε₁, and just beyond it ε is −5.1 + 5.8i across c."]}, "run_times": {"this_property": ["r²SCAN single point with independent-particle optics (5 atoms, 756 k-points, 35 empty bands, k·p interpolation between the k-points): 18 min on 4 vCPUs (AMD EPYC)."]}}